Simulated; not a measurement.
{"formula": "TiPN3", "space_group": "P-1", "property": "spin–orbit splittings at the band edges", "method": {"name": "r²SCAN with spin–orbit coupling", "program": "dft", "known_error": "In our tests on 11 semiconductors with no atom heavier than tellurium, r²SCAN's split-off energies were typically 5% under the measured ones (in Carrier and Wei, arXiv:cond-mat/0403409), while its gaps are usually too narrow, and its spin splittings have had only one test against measurement (Sakano et al., arXiv:1205.3005)."}, "notes": ["The bands, and so the gap, were made self-consistent with spin–orbit coupling, with no atom moved.", "The crystal has an inversion, which with time reversal keeps every level twofold, so no band's spins are split.", "Coordinates of k are in the reciprocal axes of the conventional cell."], "caution": "The crystal's structure or ground state is in some doubt; see the notes after the results.", "values": {"r²SCAN_gap_without_the_coupling_eV": 0.86, "r²SCAN_gap_with_the_coupling_eV": 0.86, "valence_top_at": "near k = (0.12, 0.46, −0.52)", "conduction_bottom_at": "zone-boundary point k = (0, 0, 0.5)", "valence_spin_splitting_meV": 0, "valence_spin_splitting_coefficient_α_eV_Å": 0, "conduction_spin_splitting_meV": 0, "conduction_spin_splitting_coefficient_α_eV_Å": 0}, "structure": {"cell": {"a": 2.851, "b": 5.626, "c": 6.397, "alpha": 100.5, "beta": 102.76, "gamma": 90.84}, "sites": [["Ti", "2i", 0.187, 0.3067, 0.3182], ["P", "2i", 0.4204, 0.2132, 0.8234], ["N", "2i", 0.0048, 0.7469, 0.0305], ["N", "2i", 0.3463, 0.4125, 0.6608], ["N", "2i", 0.3568, 0.9314, 0.6971]], "relaxed_in": "r²SCAN", "starting_structure": "a calculated one from the Alexandria database"}, "ground_state": {"method": "r²SCAN", "program": "dft", "energy_above_hull_meV_per_atom": 109, "magnetic_order": "none"}, "notes_on_the_results": {"notes": ["Without the coupling, neither edge is a threefold level that lies clear of the other bands, so no split-off energy is given.", "The remaining notes are on the crystal's structure and ground state.", "The crystal lies 109 meV per atom above another structure of this formula, one from our own calculations in space group C2/c.", "At its size, the gap in r²SCAN is typically 20 to 40% too narrow, by our tests, and can be under half the real one."]}, "run_times": {"this_property": ["r²SCAN+SOC single point with band energies (10 atoms, 160 k-points, with a search for the band edges over many further k-points): 16 s on 16 vCPUs (Intel Xeon)."]}}